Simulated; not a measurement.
{"formula": "MoCu4", "space_group": "I4/mmm", "property": "Bader charges", "method": {"name": "r²SCAN, with Bader's analysis of the density", "program": "our DFT code", "known_error": "In our tests on over 100 crystals, our DFT code's and VASP's mean charges of an element differed by 0.01 e in the median, and by about 0.3 e at most, in perchlorates, where our DFT code's match a calculation with all the electrons."}, "notes": ["Sites are numbered by element in the order of the structure's list, and are given only where an element's atoms differ by 0.05 e or more.", "A Bader charge is not an oxidation state: in a salt it's usually smaller, and in an alloy it also counts how the atoms share the space.", "Our own script averages the atoms' charges, and gives any maximum of the density on a bond between two like atoms of a non-metal or metalloid to those atoms.", "Electrons between the atoms, as in an electride, count as an atom's unless the density has a maximum there."], "values": {"mean_charges_e": {"Mo": 0.3, "Cu": -0.08}, "charges_of_unlike_sites_e": {"Cu1": -0.01, "Cu2": -0.14}, "mean_basin_volumes_Å3": {"Mo": 14.6, "Cu": 11.7}}, "structure": {"cell": {"a": 2.562, "c": 18.747}, "sites": [["Mo", "2a", 0, 0, 0], ["Cu", "4e", 0, 0, 0.2034], ["Cu", "4e", 0, 0, 0.3909]], "relaxed_in": "r²SCAN", "starting_structure": "a calculated one from the Alexandria database"}, "ground_state": {"method": "r²SCAN", "program": "our DFT code", "energy_above_hull_meV_per_atom": 106, "magnetic_order": "none"}, "run_times": {"this_property": ["Our DFT code, r²SCAN single point with Bader charges (5 atoms, 1,600 k-points): 15 s on 4 vCPUs (Intel Xeon)."]}}